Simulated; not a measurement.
{"formula": "C3H4KN7O", "space_group": "P2_1", "property": "spontaneous polarisation and its reversal", "method": {"name": "r²SCAN+rVV10, with a search for a non-polar structure from which the Berry phase could be followed, at 0 K", "program": "The DFT code, with our own scripts for that search", "known_error": "The error of these figures isn't known, since our tests against measurement counted no such run."}, "notes": ["Of three far references that were found, DFT was given only the one that a learned potential, PET-OMat, chose after relaxing each itself. No value here is the potential's.", "References were sought only in the crystal's primitive cell. An antipolar order that needs a larger cell wasn't tried, and could lie far lower, even below the crystal.", "The search can miss a real ferroelectric, as in our tests it did NaNO₂, which reverses by turning its groups.", "The remaining notes are on the crystal's structure and ground state.", "The gap in r²SCAN+rVV10 is typically 20 to 30% too narrow, by our tests."], "caution": "Some of these results are doubtful; see the notes after them.", "values": {"spontaneous_polarisation_μC_per_cm2": null, "switching_barrier_upper_bound_meV_per_atom": null, "polar_well_depth_upper_bound_meV_per_atom": null, "ideal_switching_field_upper_bound_MV_per_cm": null}, "structure": {"cell": {"a": 3.61, "b": 12.369, "c": 7.589, "beta": 94.21}, "sites": [["K", "2a", 0.0134, 0, 0.165], ["C", "2a", 0.2068, 0.7942, 0.8429], ["C", "2a", 0.3597, 0.142, 0.8106], ["C", "2a", 0.3934, 0.7506, 0.0027], ["O", "2a", 0.4762, 0.5459, 0.5735], ["N", "2a", 0.038, 0.3092, 0.4167], ["N", "2a", 0.0788, 0.4017, 0.3354], ["N", "2a", 0.0725, 0.895, 0.8292], ["N", "2a", 0.1398, 0.739, 0.6923], ["N", "2a", 0.3669, 0.2399, 0.738], ["N", "2a", 0.4906, 0.6449, 0.024], ["N", "2a", 0.4778, 0.8116, 0.1445], ["H", "2a", 0.2544, 0.2661, 0.6133], ["H", "2a", 0.2491, 0.0714, 0.7418], ["H", "2a", 0.3308, 0.5062, 0.4805], ["H", "2a", 0.3495, 0.6145, 0.5917]], "relaxed_in": "r²SCAN+rVV10", "starting_structure": "a measured one from the Crystallography Open Database"}, "ground_state": {"method": "r²SCAN+rVV10", "program": "dft", "energy_above_hull_meV_per_atom": 187, "magnetic_order": "none"}, "notes_on_the_results": {"notes": ["This run failed a check, so its figures are only in these notes, as calculated, and aren't given as values. The non-polar structure that was found is so distant that, without a firm path to it, it says little of the polar well.", "No polarisation or barrier is given. The reference is a non-polar structure halfway to the reversed crystal, but on the way to it the gap closes, or falls under 0.15 eV, in r²SCAN+rVV10 (whose gaps are usually too narrow). Each atom is taken straight to a nearby place of its kind in the reversed copy, so routes on which a group turns far, and most on which layers slide, aren't tried.", "Relaxed with its symmetry held, the reference has space group P222_1, and came out 343 meV per atom above the crystal.", "With its own axes and origin, it has a = 3.603 Å, b = 7.681 Å and c = 11.203 Å, with K at 2c (0, 0.1611, 0.25), C at 2a (0.8799, 0, 0), C at 4e (0.3264, 0.246, 0.6049), O at 2d (0.5, 0.3754, 0.25), N at 2b (0.7281, 0.5, 0), N at 4e (0.0982, 0.1575, 0.5194), N at 4e (0.3459, 0.152, 0.7089), N at 4e (0.4599, 0.4013, 0.5823), H at 2b (0.0097, 0.5, 0), H at 2c (0, 0.8481, 0.25) and H at 4e (0.4758, 0.4604, 0.183).", "The reference lies so high that it says little of how firmly the crystal is polar, and no depth is given for the polar well.", "The search found only far references, which take a large shear, or a shift of over 1.2 Å for some atom or 0.56 Å as a root mean square. A real crystal may well not switch by so long a route."]}, "run_times": {"this_property": ["The learned potential PET-OMat, screening of polarisation-switching paths (32 atoms, 3 paths): 37 s on 4 vCPUs (Intel Xeon).", "r²SCAN+rVV10 relaxation, 2 runs (32 atoms, 36 k-points): 8 s (2 steps) and 32 s (24 steps) on 16 vCPUs (AMD EPYC).", "r²SCAN+rVV10 single point (32 atoms, 120 k-points): 11 s on 16 vCPUs (AMD EPYC).", "r²SCAN+rVV10 single point with band energies, 2 runs (32 atoms, 36 k-points): 7 s (bands at 19 k-points) and 17 s (bands at 76 k-points) on 16 vCPUs.", "r²SCAN+rVV10 single point with Berry-phase polarisation, 7 runs (32 atoms, 135 k-points): 9 to 18 s each on 16 vCPUs (AMD EPYC), summing to 1.7 min.", "r²SCAN+rVV10 single point with Berry-phase polarisation, stopped by an error, 2 runs (32 atoms, 135 k-points): 33 to 52 s each on 16 vCPUs (AMD EPYC).", "Together these used 73 vCPU-minutes."]}}